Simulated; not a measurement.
{"formula": "ZnTa2O6", "space_group": "P4_2/mnm", "property": "elastic stiffness", "method": {"name": "r²SCAN, from the stresses under strains of about 1% with the atoms relaxed, at 0 K", "program": "dft", "known_error": "In our tests of r²SCAN on semiconductors and insulators without moments, the bulk modulus was typically 6% from the measured one (167 crystals), and the shear modulus 4%, mostly too high (57)."}, "notes": ["The constants are the independent ones, in Voigt's notation, with x along a and y in the plane of a and b.", "The first three moduli are a polycrystal's, as Hill's means of Reuss's and Voigt's bounds, and they give the sound speeds and the Debye temperature. The hydrostatic bulk modulus is a single crystal's, in the limit of zero pressure. The minimum conductivity is Cahill's estimate of what vibrations alone would carry in the same solid fully disordered, at high temperature, and isn't the crystal's.", "An elastically stable crystal can still have unstable vibrations.", "The values leave out spin–orbit coupling.", "The remaining notes are on the crystal's structure and ground state.", "In a wide-gap oxide of Ti, V, Nb, Ta, Mo or W, the gap in r²SCAN is typically 0 to 15% below the measured edge of absorption, by our tests."], "values": {"bulk_modulus_GPa": 207, "shear_modulus_GPa": 90.6, "young_modulus_GPa": 237, "poisson_ratio": 0.31, "elastically_stable": true, "elastic_constants_GPa": {"C11": 264, "C12": 171, "C13": 154, "C33": 399, "C44": 83.4, "C66": 180}, "density_g_per_cm3": 8.42, "hydrostatic_bulk_modulus_GPa": 204, "bulk_modulus_bounds_GPa": [204, 209], "shear_modulus_bounds_GPa": [81.9, 99.3], "universal_anisotropy_index": 1.1, "bulk_over_shear_modulus": 2.28, "young_moduli_along_x_y_z_GPa": [143, 143, 290], "linear_compressibilities_along_x_y_z_per_TPa": [1.94, 1.94, 1.01], "longitudinal_sound_speed_km_per_s": 6.24, "transverse_sound_speed_km_per_s": 3.28, "mean_sound_speed_km_per_s": 3.67, "debye_temperature_K": 484, "minimum_lattice_thermal_conductivity_W_per_m_K": 1.4}, "structure": {"cell": {"a": 4.739, "c": 9.189}, "sites": [["Zn", "2a", 0, 0, 0], ["Ta", "4e", 0, 0, 0.332], ["O", "4f", 0.3109, 0.3109, 0], ["O", "8j", 0.2957, 0.2957, 0.323]], "relaxed_in": "r²SCAN", "starting_structure": "a calculated one from the Materials Cloud three-dimensional crystals database, as copied in the data set Massive Atomic Diversity"}, "ground_state": {"method": "r²SCAN", "program": "dft", "energy_above_hull_meV_per_atom": 7, "magnetic_order": "none"}, "notes_on_the_results": {"notes": ["The remaining notes are on the crystal's structure and ground state.", "The crystal lies 7 meV per atom above another structure of this formula, a measured one (COD 2002311) in space group Pbcn."]}, "run_times": {"this_property": ["r²SCAN relaxation in a fixed cell for the elastic constants, 5 runs (18 atoms, 100 k-points): from 5 s (2 steps) to 43 s (8 steps) on 16 vCPUs, summing to 1.9 min."]}}